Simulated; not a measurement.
{"formula": "Ba2AgAu3In4", "space_group": "P-4m2", "property": "electric field gradients and quadrupole couplings", "method": {"name": "r²SCAN", "program": "dft", "known_error": "In our tests on 74 crystals, 83 quadrupole couplings of various elements lay typically 10% from the measured ones, and within 25% four times in five, though small ones can be far off."}, "notes": ["Spin–orbit coupling is left out, which can move the gradients at and beside Au and In. In our tests it moved some heavy elements' by next to nothing, and Bi's in Bi₂Se₃ by over half."], "caution": "Some of these results are doubtful; see the notes after them.", "structure": {"cell": {"a": 4.876, "c": 11.106}, "sites": [["Ba", "2g", 0, 0.5, 0.2464], ["Ag", "1a", 0, 0, 0], ["Au", "1b", 0.5, 0.5, 0], ["Au", "2g", 0, 0.5, 0.6293], ["In", "1c", 0.5, 0.5, 0.5], ["In", "1d", 0, 0, 0.5], ["In", "2g", 0, 0.5, 0.878]], "relaxed_in": "r²SCAN", "starting_structure": "a calculated one from the Alexandria database"}, "values": {"sites": null}, "ground_state": {"method": "r²SCAN", "program": "dft", "energy_above_hull_meV_per_atom": 12, "magnetic_order": "none"}, "notes_on_the_results": {"notes": ["The gradients are for atoms at rest. Vzz is the tensor's principal value of largest size, in 10²¹ V/m², and η its asymmetry. C_Q is the size of eQVzz/h, for ¹⁹⁷Au, which has spin 3/2 and Q = +547 mb (Stone, IAEA, INDC(NDS)-0833, 2021). A site's number counts its element's sites in the structure's order. None is given as a value, since a gradient at Au didn't settle.", "At Au1, Vzz = +11.1 along c and η = 0, so ¹⁹⁷Au has C_Q = 146 MHz and its NQR line at 73.1 MHz.", "The gradient at Au2 didn't settle, since its Vzz of about +0.56 changes by 0.50 on a coarser mesh of k-points.", "By Löwdin's projections, Au1's d orbitals hold 9.67 electrons, and dxy + dx²−y² − (dxz + dyz)/2 − dz² is −0.01, with z along the axis of Vzz. These counts move charge from anions to cations, so they compare only between sites with like neighbours, and to about 0.03 electron. A positive imbalance makes Vzz more positive, but uneven p orbitals, which aren't counted, often outweigh it.", "Vzz at other sites: Ba +2.54, Ag +3.83, In1 −2.85, In2 −3.04, In3 +1.64 (with η = 0.93, so of unsure sign).", "At another element's site that isn't called unsure, a coarser mesh of k-points may change the gradient by up to a quarter, or by 0.04 × 10²¹ V/m² where it is small."]}, "run_times": {"this_property": ["r²SCAN single point with electric field gradients (10 atoms, 1,440 k-points, 800 eV cutoff): 52 s on 16 vCPUs (AMD EPYC).", "r²SCAN single point with electric field gradients (10 atoms, 648 k-points, 800 eV cutoff): 2.8 min on 4 vCPUs (AMD EPYC).", "r²SCAN single point (10 atoms, 384 k-points): 51 s on 4 vCPUs (AMD EPYC).", "Together these used 28 vCPU-minutes."]}}